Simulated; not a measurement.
{"formula": "CoZr4S8", "space_group": "C2/m", "property": "Bader charges", "method": {"name": "r²SCAN, with Bader's analysis of the density", "program": "our DFT code", "known_error": "In our tests on over 100 crystals, our DFT code's and VASP's mean charges of an element differed by 0.01 e in the median, and by about 0.3 e at most, in perchlorates, where our DFT code's match a calculation with all the electrons."}, "notes": ["A Bader charge is not an oxidation state: in a salt it's usually smaller, and in an alloy it also counts how the atoms share the space.", "Our own script averages the atoms' charges, and gives any maximum of the density on a bond between two like atoms of a non-metal or metalloid to those atoms.", "Electrons between the atoms, as in an electride, count as an atom's unless the density has a maximum there.", "The remaining notes are on the crystal's structure and ground state.", "Without a U, r²SCAN can turn an insulating sulfide or selenide with moments into a metal, as r²SCAN did GaV₄S₈ in our tests, though most such metals had no gap in HSE06 either.", "r²SCAN can give a metal moments that are too large, or that the real one lacks, and can choose the wrong order.", "r²SCAN puts the magnetic metals Cr, Fe and Co too low in energy beside many of their compounds, so this crystal's energy above the hull may be too high."], "values": {"mean_charges_e": {"Co": 0.76, "Zr": 2.09, "S": -1.14}, "mean_basin_volumes_Å3": {"Co": 11.4, "Zr": 12.5, "S": 25.6}}, "structure": {"cell": {"a": 11.631, "b": 7.277, "c": 8.56, "beta": 132.68}, "sites": [["Co", "2a", 0, 0, 0], ["Zr", "4h", 0, 0.2547, 0.5], ["Zr", "4i", 0.2594, 0, 0.0031], ["S", "4i", 0.037, 0, 0.3254], ["S", "4i", 0.4516, 0, 0.6625], ["S", "8j", 0.2025, 0.2415, 0.1649]], "relaxed_in": "r²SCAN", "starting_structure": "a guess, made by putting other elements into another crystal's structure, and relaxing or resizing it with learned potentials"}, "ground_state": {"method": "r²SCAN", "program": "our DFT code", "energy_above_hull_meV_per_atom": 19, "magnetic_order": "ferromagnetic"}, "run_times": {"this_property": ["Our DFT code, r²SCAN single point with Bader charges (13 atoms, 360 k-points, spin-polarised): 43 s on 16 vCPUs (AMD EPYC)."]}}